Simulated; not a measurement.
{"formula": "FeO", "space_group": "C2/m", "property": "sound speeds, the Debye temperature, and rough estimates of the thermal conductivity", "method": {"name": "Christoffel's equation for sound, starting from the crystal as relaxed in r²SCAN+U (U = 2.5 eV on Fe)", "program": "dft", "run_in": "r²SCAN+U", "by_quantity": ["Debye temperature, longitudinal speed of sound, transverse speed of sound: r²SCAN+U, from the elastic constants"], "in_general": "The elastic constants, from strained cells in the ground state's own method, give the speeds and the Debye temperature. Cahill's model gives the conductivity of a glass, and Slack's formula a rough one for the crystal, with no scattering calculated and the anharmonicity guessed from Poisson's ratio. In our test on 51 measured crystals, with r²SCAN's elastic constants, Slack's was typically off by a factor of 2.6, either way. The ground state's own program gives the stresses. Our own scripts fit the elastic constants to them, and apply the published formulas.", "caveats": ["Real wüstite lacks some of its Fe. This is ideal FeO, starting from the slightly rhombohedral cell that was measured at 10 K."]}, "structure": {"cell": {"a": 5.113, "b": 3.202, "c": 3.185, "beta": 127.23}, "sites": [["Fe", "2a", 0, 0, 0], ["O", "2d", 0, 0.5, 0.5]], "relaxed_in": "r²SCAN+U (U = 2.5 eV on Fe)", "starting_structure": "a measured one from the Crystallography Open Database"}, "values": {"longitudinal_sound_speed_of_a_polycrystal_in_km/s": 6.39, "shear_sound_speed_of_a_polycrystal_in_km/s": 3.13, "Debye_mean_of_the_sound_speeds_in_km/s": 3.43, "highest_sound_speed_in_any_direction_in_km/s": 8.25, "lowest_sound_speed_in_any_direction_in_km/s": 2.38, "acoustic_impedance_of_a_polycrystal_in_MRayl": 36.7, "Debye_temperature_from_the_elastic_constants_in_K": 469, "least_lattice_thermal_conductivity_at_300_K_by_Cahill's_model_in_W/(m_K)": 1.22, "lattice_thermal_conductivity_at_300_K_by_Slack's_formula_in_W/(m_K)": 11.9}, "notes_on_the_results": {"notes": ["Sound, from the elastic constants by the DFT code's r²SCAN+U: in a polycrystal 6.39 km/s lengthwise and 3.13 in shear, from a bulk modulus of 159 GPa, a shear modulus of 56.2 GPa and a density of 5.75 g/cm³. Its acoustic impedance is 36.7 MRayl.", "The three waves' speeds in km/s are 7.55, 2.85 and 2.81 along a; 5.60, 3.83 and 2.78 along b; 5.65, 3.69 and 3.39 along c. Over all directions they range from 2.38 to 8.25.", "Debye temperature: 469 K, from a mean speed of 3.43 km/s, which is over the single crystal's directions and weights the slowest waves most.", "Cahill's model gives 1.22 W/(m K) at 300 K for the conductivity that its lattice would have as a glass, which is roughly the least that it could have.", "Slack's formula gives 12 W/(m K) at 300 K, for 2 atoms in the primitive cell and a Grüneisen parameter of 2.07, which is only guessed from Poisson's ratio, 0.34. No scattering of phonons was calculated."]}, "run_times": {"this_calculation": ["r²SCAN+U relaxation in a fixed cell for the elastic constants, 9 runs (4 atoms, 486 k-points, spin-polarised, 1 step): 5 to 31 s each on 16 vCPUs (Intel Xeon), summing to 1.9 min."]}}